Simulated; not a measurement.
{"formula": "Zr6CN", "space_group": "P-31c", "property": "Bader charges", "method": {"name": "r²SCAN, with Bader's analysis of the density", "program": "our DFT code", "known_error": "In our tests on over 100 crystals, our DFT code's and VASP's mean charges of an element differed by 0.01 e in the median, and by about 0.3 e at most, in perchlorates, where our DFT code's match a calculation with all the electrons."}, "notes": ["A Bader charge is not an oxidation state: in a salt it's usually smaller, and in an alloy it also counts how the atoms share the space.", "Our own script averages the atoms' charges, and gives any maximum of the density on a bond between two like atoms of a non-metal or metalloid to those atoms.", "Electrons between the atoms, as in an electride, count as an atom's unless the density has a maximum there."], "structure": {"cell": {"a": 5.715, "c": 10.59}, "sites": [["Zr", "12i", 0.0152, 0.3325, 0.1236], ["C", "2c", "1/3", "2/3", 0.25], ["N", "2b", 0, 0, 0]], "relaxed_in": "r²SCAN", "starting_structure": "a calculated one from the Alexandria database"}, "values": {"mean_charges_e": {"Zr": 0.73, "C": -2.35, "N": -2.01}, "mean_basin_volumes_Å3": {"Zr": 20.4, "C": 15.1, "N": 12.5}}, "ground_state": {"method": "r²SCAN", "program": "our DFT code", "energy_above_hull_meV_per_atom": 67, "magnetic_order": "none"}, "run_times": {"this_property": ["Our DFT code, r²SCAN single point with Bader charges (16 atoms, 405 k-points): 20 s on 16 vCPUs (AMD EPYC)."]}}